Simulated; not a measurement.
{"formula": "SrPd12P6", "space_group": "R-3m", "property": "relaxed structure and formation energy", "method": {"name": "r²SCAN", "program": "dft", "known_error": "On compounds other than oxides and halides in our tests, it missed measured formation enthalpies by 0.06 eV per atom and volumes by 1.6% on average. Its competing phases and elements may have used any of our builds. Put on one zero, their energies agreed within 0.13 meV per atom in nine of ten, but about one magnetic run in fifty ended in another state."}, "notes": ["A learned potential took the relaxation's first steps, and DFT finished it. No distortion of lower symmetry was looked for, except any that an order of spins or orbitals brings, so the crystal may be unstable against one.", "The hull is built from a list of measured and predicted phases of these elements, in the same method. Most of those were relaxed by a learned potential and then loosely by DFT, which in a few left the potential's cell as it was.", "In our tests the cohesive energies of 22 transition metals missed by 0.4 eV per atom on average, and a compound carries its elements' errors in proportion.", "The states at the Fermi level are averaged over about 0.1 eV.", "A label such as Pd1 counts that element's sites, in the structure's order.", "The formation energy is relative to fcc Sr (ferromagnetic in r²SCAN, unlike the real metal; the moments lower that metal by about 8 meV per Sr atom), fcc Pd (ferromagnetic in r²SCAN, unlike the real metal; the moments lower that metal by about 10 meV per Pd atom) and black P (measured enthalpies usually start from red P or else from white P, which lies higher).", "Our list of phases has no other structure of this formula, so none was compared."], "structure": {"cell": {"a": 10.976, "c": 8.907}, "sites": [["Sr", "3a", 0, 0, 0], ["Pd", "18g", 0.3723, 0, 0.5], ["Pd", "18h", 0.091, 0.909, 0.3641], ["P", "18h", 0.1441, 0.8559, 0.6225]], "relaxed_in": "r²SCAN", "before_relaxation": {"source": "a calculated one from the Alexandria database", "space_group": "R-3m", "cell": {"a": 11.086, "c": 8.899}, "sites": [["Sr", "3a", 0, 0, 0], ["Pd", "18g", 0.3724, 0, 0.5], ["Pd", "18h", 0.0906, 0.9094, 0.3621], ["P", "18h", 0.1438, 0.8562, 0.6209]]}}, "values": {"formation_energy_eV_per_atom": -0.545, "energy_above_hull_meV_per_atom": 73, "cohesive_energy_eV_per_atom": 4.3, "band_gap_eV": 0.0, "states_at_fermi_level_per_eV_per_atom": 0.58, "unenhanced_sommerfeld_coefficient_mJ_per_K2_per_mol_of_atoms": 1.36, "density_g_per_cm3": 8.31, "volume_Å3_per_atom": 16.3, "magnetic_order": "none", "dimensions_of_bonding": 3, "is_polar": false, "nearest_neighbours_Å": {"Pd–P": 2.38, "Sr–P": 3.62}, "neighbours": {"Sr": "6 P at 3.62 Å [6 more P at 4.34 Å]", "Pd1": "4 P (2 at 2.38 and 2 at 2.45 Å) and 7 Pd at 2.80 to 3.06 Å", "Pd2": "3 P (2 at 2.40 and 1 at 2.51 Å) and 9 Pd at 2.90 to 3.00 Å", "P": "7 Pd at 2.38 to 2.51 Å and 1 Sr at 3.62 Å [PPd₇Sr square antiprism]"}, "shortest_distances_of_other_pairs_Å": {"Sr–Pd": 3.68}, "lowest_mixture_of_other_formulas": [{"formula": "Pd3P", "space_group": "Pnma", "share_of_atoms": 0.505, "formation_energy_eV_per_atom": -0.509, "structure_is_from": "the Materials Project"}, {"formula": "SrPd4P2", "space_group": "Pnma", "share_of_atoms": 0.368, "formation_energy_eV_per_atom": -0.808, "structure_is_by_analogy": true}, {"formula": "PdP2", "space_group": "C2/c", "share_of_atoms": 0.126, "formation_energy_eV_per_atom": -0.497, "structure_is_from": "the Materials Project"}], "energy_above_that_mixture_meV_per_atom": 73}, "notes_on_the_results": {"notes": ["Through its 6 P, Sr shares edges with 12 Pd, and corners with 18 Pd. Through its 4 P, Pd1 shares edges with 2 Sr and 5 Pd, and corners with 14 Pd (Pd–P–Pd 75 to 143°). Through its 3 P, Pd2 shares edges with 4 Pd, and corners with 3 Sr and 10 Pd (Pd–P–Pd 75 to 143°).", "No lower state came from starting with parallel spins."]}, "run_times": {"relaxation_and_ground_state": ["The learned potential PET-MAD, first guess at the structure, which DFT may not use (19 atoms): 7 s on 4 vCPUs (AMD EPYC).", "r²SCAN single point, 2 runs (19 atoms): 14 s (5×5×5 k-mesh, light settings) and 25 s (54 k-points, spin-polarised) on 4 vCPUs (Intel Xeon).", "r²SCAN single point, 3 runs (19 atoms): from 7 s (5×5×5 k-mesh, spin-polarised, light settings) to 12 s (7×7×7 k-mesh) on 16 vCPUs, summing to 27 s.", "r²SCAN relaxation (19 atoms, 144 k-points, 8 steps): 19 s on 16 vCPUs (Intel Xeon).", "r²SCAN single point with band energies (19 atoms, 180 k-points, bands at 94 k-points): 17 s on 16 vCPUs (Intel Xeon).", "Together these used 20 vCPU-minutes."]}}